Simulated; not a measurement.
{"formula": "MgTiRhGa", "space_group": "F-43m", "property": "Bader charges", "method": {"name": "r²SCAN, with Bader's analysis of the density", "program": "our DFT code", "known_error": "In our tests on over 100 crystals, our DFT code's and VASP's mean charges of an element differed by 0.01 e in the median, and by about 0.3 e at most, in perchlorates, where our DFT code's match a calculation with all the electrons."}, "notes": ["A Bader charge is not an oxidation state: in a salt it's usually smaller, and in an alloy it also counts how the atoms share the space.", "Our own script averages the atoms' charges, and gives any maximum of the density on a bond between two like atoms of a non-metal or metalloid to those atoms.", "The remaining notes are on the crystal's structure and ground state.", "In an intermetallic compound, boride, carbide or silicide of a transition metal, the gap in r²SCAN can be too wide as well as too narrow."], "values": {"mean_charges_e": {"Mg": 1.56, "Ti": 1.16, "Rh": -2.07, "Ga": -0.64}, "mean_basin_volumes_Å3": {"Mg": 5.3, "Ti": 11.5, "Rh": 24.6, "Ga": 18.2}}, "structure": {"cell": {"a": 6.202}, "sites": [["Mg", "4a", 0, 0, 0], ["Ti", "4c", 0.25, 0.25, 0.25], ["Rh", "4b", 0.5, 0.5, 0.5], ["Ga", "4d", 0.75, 0.75, 0.75]], "relaxed_in": "r²SCAN", "starting_structure": "a calculated one from the Open Quantum Materials Database"}, "ground_state": {"method": "r²SCAN", "program": "our DFT code", "energy_above_hull_meV_per_atom": 65, "magnetic_order": "none"}, "run_times": {"this_property": ["Our DFT code, r²SCAN single point with Bader charges (4 atoms, 9×9×9 k-mesh): 8 s on 4 vCPUs (AMD EPYC)."]}}